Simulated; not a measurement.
{"formula": "CrRu5Ga4", "space_group": "P4/mmm", "property": "altermagnetism and spin splitting", "method": {"name": "r²SCAN", "program": "dft", "known_error": "Its classing of a given order agreed with a second analysis for all 137 antiferromagnets in our tests, so it is as sure as the calculated order and structure."}, "notes": ["The remaining notes are on the crystal's structure and ground state.", "r²SCAN puts the magnetic metals Cr, Fe and Co too low in energy beside many of their compounds, so one that has been made can seem unstable, most of all where that element is among its competing phases.", "r²SCAN can give a metal moments that are too large, or that the real one lacks, and can choose the wrong order."], "values": {"is_altermagnet": false, "largest_spin_moment_within_a_sphere_μB": 2.05}, "structure": {"cell": {"a": 2.985, "c": 15.029}, "sites": [["Cr", "1a", 0, 0, 0], ["Ru", "1d", 0.5, 0.5, 0.5], ["Ru", "2h", 0.5, 0.5, 0.0984], ["Ru", "2h", 0.5, 0.5, 0.2982], ["Ga", "2g", 0, 0, 0.2004], ["Ga", "2g", 0, 0, 0.3997]], "relaxed_in": "r²SCAN", "starting_structure": "a calculated one from the Alexandria database"}, "ground_state": {"method": "r²SCAN", "program": "dft", "energy_above_hull_meV_per_atom": 23, "magnetic_order": "antiferromagnetic"}, "notes_on_the_results": {"notes": ["In the calculated order, spins are parallel out to 14.92 Å, and opposed in all of the Cr–Cr pairs at 15.03 Å and in none at 15.22 Å. The real crystal's pattern can be another.", "It isn't an altermagnet, since a translation takes one spin's atoms to the other's, which makes the two spins' bands the same at every k-point. None of the orders that were searched is one."]}}